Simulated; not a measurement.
{"formula": "La6As4P", "space_group": "Cmcm", "property": "orbital make-up of the electronic states", "method": {"name": "r²SCAN+rVV10, with Löwdin's projections of the states", "program": "our DFT code", "known_error": "In our tests on 61 crystals, our DFT code and VASP agreed within 0.05 eV on a centre and 1 point on a share nine times in ten, but another choice of orbitals often changes a share by 10 to 60% of itself, and typically moves a centre by 0.1 eV, or by 0.3 for an early metal's d and 0.7 for a metal's p."}, "notes": ["Our DFT code projects the states on free atoms' orbitals, made orthogonal by Löwdin's method, and our own script averages over energy, so counts and shares are approximate.", "A shell's centre is the mean energy of the middle 80% of its filled states, over all its element's atoms, and its marks are the means around their 10% and 90% points. Its count includes its share of the bonds, so a formally empty shell has one too.", "Energies are from the Fermi level, and states are counted down to −12 eV, or −17 for La 5d, As 4s, As 4p and P 3p. A shell may have gaps between its marks, so its centre is a mean and needn't be a level. Weight in a distant band can pull a mark far out, and the centre too.", "Densities of states are of both spins, and are converged to about 5%, except beside narrow peaks and in dips. Those at the Fermi level are averaged over about 0.1 eV, so beside a steep edge they take in its tail.", "The rest of the states lies in shells that aren't named, such as most elements' outer s, or in no orbital, as between the atoms. Most metals' empty p shells aren't projected on, so their neighbours' counts and shares take in part of that weight.", "The d shell of La is wide enough to take in part of the neighbours' states, so its weight in the filled states and at the Fermi level can be too high.", "The f shell of La is empty in the free atom, so its count is mixed in from other states, and its weight in the filled states and at the Fermi level depends much on the projection.", "The remaining notes are on the crystal's structure and ground state.", "r²SCAN+rVV10 can give a metal moments that are too large, or that the real one lacks, and can choose the wrong order."], "caution": "The crystal's structure or ground state is in some doubt; see the notes after the results.", "structure": {"cell": {"a": 4.29, "b": 14.226, "c": 21.629}, "sites": [["La", "4a", 0, 0, 0], ["La", "4c", 0, 0.1866, 0.25], ["La", "8f", 0, 0.2766, 0.583], ["La", "8f", 0, 0.4501, 0.1677], ["As", "8f", 0, 0.0876, 0.1293], ["As", "8f", 0, 0.3622, 0.0443], ["P", "4c", 0, 0.8344, 0.25]], "relaxed_in": "r²SCAN+rVV10", "starting_structure": "a calculated one from the Alexandria database"}, "values": {"filled_shells": {"La 5d": {"electrons_per_atom": 2.0, "centre_eV": null, "lower_mark_eV": null, "upper_mark_eV": -0.4}, "La 4f": {"electrons_per_atom": 0.1, "centre_eV": -2.06, "lower_mark_eV": -5.1, "upper_mark_eV": -0.4}, "As 4s": {"electrons_per_atom": 1.5, "centre_eV": -10.38, "lower_mark_eV": -10.7, "upper_mark_eV": -10.1}, "As 4p": {"electrons_per_atom": 3.7, "centre_eV": -2.47, "lower_mark_eV": -3.4, "upper_mark_eV": -1.8}, "P 3p": {"electrons_per_atom": 3.9, "centre_eV": -2.68, "lower_mark_eV": -3.5, "upper_mark_eV": -2.0}}, "states_at_the_fermi_level_per_eV_per_atom": 0.41, "mean_states_per_eV_per_atom_in_ranges_from_the_fermi_level": {"−1.5 to 0 eV": 0.2, "−0.3 to 0 eV": 0.36, "0 to 0.3 eV": 0.54, "0 to 1.5 eV": 0.87}, "shares_at_the_fermi_level_percent": {"La 5d": 80, "La 4f": 8, "As 4p": 5, "P 3p": 1, "the rest": 6}, "states_at_the_fermi_level_per_eV_per_atom_of_its_element": {"La 5d": 0.61, "La 4f": 0.06, "As 4s": 0.003, "As 4p": 0.058, "P 3p": 0.061}}, "ground_state": {"method": "r²SCAN+rVV10", "program": "our DFT code", "energy_above_hull_meV_per_atom": 44, "magnetic_order": "ferromagnetic", "kind_of_order_is_decided_in_this_method": false}, "notes_on_the_results": {"notes": ["Part of La 5d lies far down, among the s bands, which pull its lower mark down to −7.5 eV, and can pull its centre too, which comes out at −2.47 eV, so neither is given as a value.", "Within 1.5 eV of the Fermi level the density of states, per eV and atom and averaged over about 0.1 eV, is highest (1.85) at the upper end of that range. Unaveraged, it is under 0.002, as in a gap or a very light band, from about −1.23 to −0.93 eV.", "The remaining notes are on the crystal's structure and ground state.", "The magnetic order is undecided, since a rougher run with opposed spins, which are slight within the atomic spheres, ended near or below parallel spins and wasn't followed up."]}, "run_times": {"this_property": ["Our DFT code, r²SCAN+rVV10 single point with density of states (22 atoms, 243 k-points, 768-point k-mesh for the density of states, spin-polarised): 9.8 min on 16 vCPUs (Intel Xeon)."]}}